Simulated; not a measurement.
{"formula": "DyZn5", "space_group": "P6/mmm", "property": "plasma frequency and Fermi velocity", "method": {"name": "r²SCAN", "program": "Our DFT code and BoltzTraP2 26.3.1", "known_error": "In our tests on 28 metals, its plasma frequencies missed the measured ones by 13% in the median and were mostly too high, most of all in the magnets Fe and FeSn, at 1.7 and 2.6 times the measured."}, "notes": ["BoltzTraP2 interpolated the bands from 189 irreducible k-points. The sums over the Fermi surface are at 300 K, without spin–orbit coupling. The plasma frequency is Drude's, unscreened. All electrons are taken to have one mean free path λ, which isn't calculated. Correlations that make electrons heavier are left out.", "The remaining notes are on the crystal's structure and ground state.", "Dy is calculated as trivalent, with its 4f electrons held in the core, so their moment and levels are left out. Its PAW file is pslibrary's, regenerated with an added f projector that was set by agreement with VASP."], "caution": "The crystal's structure or ground state is in some doubt; see the notes after the results.", "structure": {"cell": {"a": 5.257, "c": 4.123}, "sites": [["Dy", "1a", 0, 0, 0], ["Zn", "2c", "1/3", "2/3", 0], ["Zn", "3g", 0.5, 0, 0.5]], "relaxed_in": "r²SCAN", "starting_structure": "a calculated one from the Materials Project"}, "values": {"plasma_frequency_eV": 5.22, "rms_fermi_velocity_1e5_m_per_s": 7.79, "resistivity_times_mean_free_path_1e-16_ohm_m2": 14.6, "lowest_plasma_frequency_eV": 4.96, "highest_plasma_frequency_eV": 5.71, "resistivity_times_mean_free_path_along_best_axis_1e-16_ohm_m2": 13.1, "resistivity_times_mean_free_path_along_worst_axis_1e-16_ohm_m2": 15.5}, "ground_state": {"method": "r²SCAN", "program": "our DFT code", "energy_above_hull_meV_per_atom": 0, "magnetic_order_without_4f_moments": "none"}, "notes_on_the_results": {"notes": ["The plasma frequency is 4.96 eV in the ab plane and 5.71 along c, with a root mean square of 5.22. On their own k-mesh, these sums have 0.28 states per eV and atom at the Fermi level.", "The resistivity times λ is 15.5 × 10⁻¹⁶ Ω m² in the ab plane and 13.1 along c, with a harmonic mean of 14.6.", "The remaining notes are on the crystal's structure and ground state.", "Learned potentials relaxed some other structures of this formula and put them higher, and DFT didn't calculate them, so one may still be lower."]}, "run_times": {"this_property": ["Our DFT code, r²SCAN single point with band energies, 3 runs (6 atoms, 640 k-points): from 10 s (bands at 72 k-points) to 16 s (bands at 320 k-points) on 4 vCPUs (AMD EPYC), summing to 42 s.", "BoltzTraP2, band interpolation and Boltzmann transport, 2 runs (6 atoms, 5 bands): 9 s (72 irreducible k-points) and 9 s (189 irreducible k-points) on 4 vCPUs (AMD EPYC).", "Together these used 4.0 vCPU-minutes."]}}